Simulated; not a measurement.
{"title": "Pd dissolved in Ni₂Si", "series": ["Guests in Ni₂Si, between the sites", "Guests in Ni₂Si, on the Ni site", "Guests in Ni₂Si, on the Si site", "Pd in silicides, between the sites", "Pd in silicides, on a metal's site", "Pd in silicides, on a non-metal's site"], "method": "Plane-wave PAW DFT in our DFT code, in a neutral periodic cell of the ideal crystal, of fixed size, at 0 K, with no zero-point energy or spin–orbit coupling. The learned potential PET-OMat-S 1.0 proposed starting structures, and gives none of the values. r²SCAN relaxed them with quicker settings: a 2×2×2 k-mesh, a smearing of 0.2 eV, coarser grids, larger cores for a host's late metals, and plane waves that fade out around 390 eV. r²SCAN's energies are single points at those structures, on a 7×7×6 mesh (interpolated from a coarser one) with that cutoff at 510 eV and a search for lower electronic and magnetic states, and are extrapolated from a smearing of 0.1 eV to none. PBEsol, RPBE and optB86b-vdW gave single points on the coarse mesh, with spin only where r²SCAN has moments and with those structures stretched to each one's own lattice, and take r²SCAN's correction for the mesh.", "definitions": "A solution energy is that of putting one guest atom in the crystal, and is positive where that costs energy. The guest comes from face-centred cubic Pd. A removed host atom goes to a reservoir at either of two limits. Each is where the host meets that pure element (face-centred cubic Ni; diamond-cubic Si) or, if that comes first, where the other element's vacancies cost nothing. Each method has its own limits, which are named as in r²SCAN. These are outer bounds, which ignore antisites, the host's other compounds and any that the guest would form. A relaxation volume is by how much the defect would swell the crystal at a fixed shape (which the bulk modulus also assumes), from the cell's pressure. The strain energy is roughly what that swelling would take off the solution energy, and hasn't been taken off. A route's highest saddle includes the making of any vacancy, and so is its activation energy in equilibrium, along its easiest direction. Routes and sites that aren't listed aren't compared, and may be lower.", "known_errors": "These solution energies haven't been checked against measurements. Interstitials' barriers in compounds haven't been checked against measurements. In compounds, activation energies were on average 51% off the measured ones, and 9 of 10 were too high. That misses our mark for the values. In tests, a final mesh 1.6 times as dense moved 9 solution energies by 0.03 eV on average (0.9% of their size, and 0.06 eV at most). Cells of twice the size moved 15 solution energies by 0.05 eV on average (1.4% of their size, and 0.19 eV at most). VASP in our DFT code's place moved 9 solution energies by 0.01 eV on average (0.3% of their size, and 0.03 eV at most).", "doubts": ["Some of these results are doubtful; see the notes after them."], "host": {"name": "Ni₂Si", "structure": "Co₂Si type", "space_group": "Pnma (62)", "r²SCAN lattice constants, Å": [4.93, 3.698, 7.01], "r²SCAN bulk modulus, GPa": 219, "supercell": "96 sites, at least 10.19 Å from their images", "formation energy, eV per atom": {"r²SCAN": -0.53, "PBEsol": -0.62, "RPBE": -0.51, "optB86b-vdW": -0.54}, "r²SCAN mean Bader charges, e": {"Ni": -0.28, "Si": 0.56}, "r²SCAN chemical potentials, in eV from the pure elements'": {"Ni-rich": {"Ni": 0.0, "Si": -1.58}, "Si-rich": {"Ni": -0.79, "Si": 0.0}}}, "sites": {"on the Ni site": {"solution energy, eV": {"against pure Ni": {"r²SCAN": 0.2, "PBEsol": 0.19, "RPBE": 0.12, "optB86b-vdW": 0.15}, "Ni-rich": {"r²SCAN": 0.2, "PBEsol": 0.19, "RPBE": 0.12, "optB86b-vdW": 0.15}, "Si-rich": {"r²SCAN": -0.59, "PBEsol": -0.74, "RPBE": -0.65, "optB86b-vdW": -0.65}}, "agreement": "r²SCAN, PBEsol, RPBE and optB86b-vdW put its value against pure Ni from 0.12 to 0.20 eV, a spread of 40% of r²SCAN's value.", "in r²SCAN": {"guest's nearest atoms' distances, Å": {"Si": [2.4, 2.4, 2.45, 2.63, 2.63], "Ni": [2.59, 2.59, 2.62, 2.62, 2.64, 2.66, 2.73, 2.73]}, "guest's Bader charge, e": -0.55, "guest's Bader volume, Å³": 14.5, "guest's moment, μB": 0.0, "relaxation volume, Å³": 5.6, "those distances in the perfect crystal, Å": {"Si": [2.32, 2.32, 2.39, 2.55, 2.55], "Ni": [2.54, 2.54, 2.54, 2.54, 2.56, 2.61, 2.69, 2.69]}, "guest's distance from the site, Å": 0.07, "largest move of a host atom, Å": 0.15, "strain energy of the fixed cell, eV": 0.02, "atoms around the guest (x y z from it, Å)": "Si -1.37 -1.89 -0.58; Si -1.37 1.89 -0.58; Si 0.95 0.00 -2.26; Ni 1.51 -1.87 -0.97; Ni 1.51 1.87 -0.97; Ni -2.52 0.00 0.72; Ni 2.53 0.00 0.70; Si 1.27 -1.87 1.34; Si 1.27 1.87 1.34; Ni 0.67 0.00 2.56; Ni -1.95 0.00 -1.80; Ni -1.04 -1.86 1.70; Ni -1.04 1.86 1.70; Ni -0.42 1.81 -2.77; Ni -0.42 -1.81 -2.77; Si -1.60 0.00 2.93", "each Wyckoff site's energy over the lowest, with the quicker settings, eV": [["4c", 0.0], ["4c", 0.18]]}}, "on the Si site": {"solution energy, eV": {"against pure Si": {"r²SCAN": 1.94, "PBEsol": 2.04, "RPBE": 1.68, "optB86b-vdW": 1.74}, "Ni-rich": {"r²SCAN": 0.36, "PBEsol": 0.17, "RPBE": 0.14, "optB86b-vdW": 0.13}, "Si-rich": {"r²SCAN": 1.94, "PBEsol": 2.04, "RPBE": 1.68, "optB86b-vdW": 1.74}}, "agreement": "r²SCAN, PBEsol, RPBE and optB86b-vdW put its value against pure Si from 1.68 to 2.04 eV, a spread of 19% of r²SCAN's value.", "in r²SCAN": {"guest's nearest atoms' distances, Å": {"Ni": [2.44, 2.45, 2.45, 2.46, 2.46, 2.49, 2.52, 2.59, 2.67, 2.67], "Si": [2.83, 3.05, 3.05, 3.13]}, "guest's Bader charge, e": -0.38, "guest's Bader volume, Å³": 14.3, "guest's moment, μB": 0.0, "relaxation volume, Å³": 5.4, "those distances in the perfect crystal, Å": {"Ni": [2.29, 2.29, 2.29, 2.3, 2.32, 2.32, 2.39, 2.55, 2.55, 2.68]}, "guest's distance from the site, Å": 0.13, "largest move of a host atom, Å": 0.21, "strain energy of the fixed cell, eV": 0.02, "atoms around the guest (x y z from it, Å)": "Ni 0.04 0.00 -2.44; Ni 0.77 1.94 1.28; Ni 0.77 -1.94 1.28; Ni -1.20 2.04 -0.69; Ni -1.20 -2.04 -0.69; Ni -0.70 0.00 2.38; Ni 2.49 0.00 0.37; Ni -2.56 0.00 0.38; Ni 1.34 -1.92 -1.28; Ni 1.34 1.92 -1.28; Si -2.15 0.00 -1.84; Si -1.88 1.84 1.56; Si -1.88 -1.84 1.56; Si 2.47 0.00 -1.92; Ni 1.78 0.00 2.83"}}, "added, as an interstitial": {"solution energy, eV": {"r²SCAN": 3.11, "PBEsol": 3.18, "RPBE": 2.68, "optB86b-vdW": 2.88}, "agreement": "r²SCAN, PBEsol, RPBE and optB86b-vdW put it from 2.68 to 3.18 eV, a spread of 16% of r²SCAN's value.", "in r²SCAN": {"form": "The guest is on a site of Ni, 0.19 Å from its centre. Empty or shared site: Ni (3.3 Å from the guest). An atom of Ni (2.7 Å from the guest) lies off the sites, 2.06 Å from an atom of Si. An atom of Ni (3.9 Å from the guest) lies off the sites, 2.05 Å from an atom of Si.", "guest's nearest atoms' distances, Å": {"Si": [2.41, 2.45, 2.56, 2.62, 2.63], "Ni": [2.64, 2.64, 2.66, 2.68, 2.68, 2.71, 2.74, 2.75, 2.76]}, "guest's Bader charge, e": -0.44, "guest's Bader volume, Å³": 14.5, "guest's moment, μB": 0.0, "relaxation volume, Å³": 22.8, "atoms around the guest (x y z from it, Å)": "Si 1.43 1.89 -0.42; Si 1.43 -1.91 -0.59; Si -1.32 0.17 -2.19; Si -1.27 1.82 1.39; Si -1.25 -1.88 1.34; Ni -1.60 1.92 -0.86; Ni -1.61 -1.88 -0.93; Ni -2.54 -0.02 0.79; Ni -0.67 -0.05 2.59; Ni 2.52 -0.03 0.91; Ni 0.46 -0.81 -2.54; Ni 2.24 0.12 -1.56; Ni 1.02 -1.87 1.75; Ni 1.01 1.80 1.83; Ni 0.43 1.77 -2.60; Si 1.54 -0.03 3.08", "strain energy of the fixed cell, eV": 0.35}}}, "compared": {"Ni-rich": {"lowest of these sites": {"r²SCAN": "Ni site", "PBEsol": "Si site", "RPBE": "Ni site", "optB86b-vdW": "Si site"}, "each route's highest saddle over the guest on its lowest site, eV": {"as an interstitial": {"r²SCAN": 4.33, "PBEsol": 4.4, "RPBE": 3.8, "optB86b-vdW": 4.07}, "by Ni vacancies": {"r²SCAN": 2.43, "PBEsol": 2.54, "RPBE": 2.23, "optB86b-vdW": 2.4}}, "lowest of these routes": {"r²SCAN": "by Ni vacancies", "PBEsol": "by Ni vacancies", "RPBE": "by Ni vacancies", "optB86b-vdW": "by Ni vacancies"}}, "Si-rich": {"lowest of these sites": {"r²SCAN": "Ni site", "PBEsol": "Ni site", "RPBE": "Ni site", "optB86b-vdW": "Ni site"}, "each route's highest saddle over the guest on its lowest site, eV": {"as an interstitial": {"r²SCAN": 5.12, "PBEsol": 5.31, "RPBE": 4.57, "optB86b-vdW": 4.85}, "by Ni vacancies": {"r²SCAN": 1.64, "PBEsol": 1.58, "RPBE": 1.46, "optB86b-vdW": 1.58}}, "lowest of these routes": {"r²SCAN": "by Ni vacancies", "PBEsol": "by Ni vacancies", "RPBE": "by Ni vacancies", "optB86b-vdW": "by Ni vacancies"}}}, "notes_on_the_results": {"doubts": ["The route as an interstitial has doubts, which its own record lists."]}, "run_times": ["r²SCAN relaxation of the perfect supercell, in our DFT code (96 atoms): 31 s on 16 vCPUs (AMD EPYC).", "r²SCAN single points at the full cutoff, on the fine mesh with a search for lower electronic states, and on the coarse mesh, in our DFT code, 7 runs (96 to 97 atoms): 29 to 40 s each on one H100.", "single points in PBEsol, RPBE, optB86b-vdW, in our DFT code, 4 runs (96 to 97 atoms): 14 to 25 s each on one H100.", "relaxations of a reference crystal or molecule in each functional, in our DFT code, 8 runs (1 to 12 atoms): 6 to 52 s each on 8 vCPUs (AMD EPYC, Intel Xeon).", "a search for single sites' forms with the learned potential PET-OMat-S 1.0, which only proposes structures, 2 runs (96 atoms): 38 to 75 s each on 4 vCPUs (AMD EPYC, Intel Xeon).", "r²SCAN relaxations of one site, in our DFT code, 2 runs (96 atoms): 58 to 104 s each on 8 vCPUs (AMD EPYC 9755).", "a search for forms and paths with the learned potential PET-OMat-S 1.0, which only proposes structures (97 atoms): 2,085 s on 8 vCPUs (AMD EPYC).", "a stretch of the search for the lowest path, which is many r²SCAN relaxations and elastic bands, in our DFT code (97 atoms): 367 s on one H100."]}